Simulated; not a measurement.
{"molecule": "Si(GeH3)F3", "what": "The cross section and rate for the ionisation of trifluoro(germyl)silane by electrons, with its polarisability, in the gas", "formula": "H3F3GeSi", "ligands": {"GeH3": "germyl"}, "about": "Each species is calculated as one molecule in vacuum, in its lowest form found. Molecules are chosen to fill series, and some have never been made.", "series": ["The ions of SiF3X, in the gas", "The ions of Si(GeH3)X3, in the gas"], "method": {"structure": "The lowest form found of the neutral, a singlet, from starts that the learned potential OrbMol-v2 proposed. It was relaxed in ωB97X-D3(BJ), in PySCF.", "cross_section": "The binary-encounter-Bethe (BEB) model of Kim and Rudd (Phys. Rev. A 50, 3954), a formula with no fitted constant, on the binding and kinetic energies of Hartree–Fock orbitals from PySCF 2.15.1. Those are in def2-TZVP. The level with the largest share (94%) of the orbital that ωB97X-D3(BJ)'s ion lacks is moved to ωB97M-V's vertical ionisation energy, as is any that lies above that, and the others keep Hartree–Fock's energies, which are often too deep. The rates depend strongly on those levels, so they're rougher than the peak. It's the total over all the ions that a collision gives, but leaves out excitation followed by autoionisation. Orbitals of like energies are listed together. Atoms beyond Ne have that basis uncontracted, and SBKJC core potentials, after Huo and Kim (Chem. Phys. Lett. 319, 576). Ionisation from those cores is left out.", "on_G₀W₀'s_levels": "The same sum, on ωB97X-D3(BJ)'s orbitals in that basis, with their binding energies from PySCF's G₀W₀ (density-fitted, by analytic continuation), and with no level moved. Each estimates a band of the photoelectron spectrum, without spin–orbit coupling, though beyond about 20 eV a real band often breaks up into satellites. Levels that DFT puts deeper than 40 eV only keep DFT's energies, and are marked so. A level's make-up is Löwdin's, in the free atoms' orbitals.", "dipole_and_polarisability": "ωB97M-V without its VV10 term, in PySCF, with all electrons in x2c-TZVPPall and diffuse functions. The polarisability is the electronic part alone, from the dipole in small static fields."}, "checks_against_measurements": ["On 13 measured peak cross sections of main-group molecules (etchants, CO2 and halides of Si, Ga, Ge and Sn), BEB on Hartree–Fock's levels is off by a mean of 1.54 Å² (20.6%), and it misses the limits that were set beforehand (20% in values, 50% in their differences, and 85% of those with the right sign). Its mean signed error is -9.8%, and its largest is 3.71 Å². Its differences between related molecules are 38% off, and 10 of the 11 that are clearly not zero have the right sign. On those 13, BEB on G₀W₀'s levels is off by 22.7%, and misses the limits too. On 7 more (alcohols, oxides of nitrogen and C2H2), which are too few to judge, the two are off by 12.5% and 20.6%, or 16.1% and 19.5% with a rough value for SiMe4.", "The rates, and the cross sections away from the peak, aren't checked.", "On 240 measured photoelectron bands up to 20 eV, of 50 small closed-shell molecules with no metal (matched in order), G₀W₀ is off by a mean of 0.24 eV (1.6%) and at most 1.0 eV, which passes the limit of 3% that was set beforehand. On 58 measured first bands of closed shells, many with heavy atoms, G₀W₀ is off by a mean of 0.15 eV (1.3%) and at most 0.5 eV, which passes the limit of 3% that was set beforehand. Radicals' aren't checked.", "On 16 measured polarisabilities (of hydrides, halides, three metallocenes and OsO4), ωB97M-V is off by a mean of 0.31 Å³ (3.6%), which passes the limit of 6% that was set beforehand, as do its trends. It had no case like this one, so this counts as unchecked."], "vertical_ionisation_energy_eV": {"ωB97M-V": 11.6, "PBE0-D3(BJ)": 11.46, "r²SCAN-D4": 11.29, "B2GP-PLYP-D3(BJ)": 11.61, "CCSD(T)": 11.71}, "Hartree–Fock_orbitals_[binding_eV,kinetic_eV,electrons]": [[12.3, 25.2, 2, "moved to the ionisation energy"], [13.5, 14.0, 4], [17.7, 88.3, 2], [18.2, 85.3, 4], [18.9, 81.3, 4], [19.3, 65.0, 2], [20.3, 77.4, 4], [21.0, 27.9, 2], [22.6, 57.6, 2], [44.0, 102.5, 6], [716.0, 1013.4, 6]], "BEB_cross_section_Å²": {"12 eV": 0.0408, "15 eV": 0.64, "20 eV": 2.06, "30 eV": 5.05, "50 eV": 7.75, "70 eV": 8.6, "100 eV": 8.72, "200 eV": 7.39, "500 eV": 4.61, "1000 eV": 2.87}, "its_peak": {"eV": 88, "Å²": 8.76}, "BEB_rate_coefficient_for_Maxwellian_electrons_m³_per_s": {"kT = 2 eV": {"value": 8.3e-17, "with_the_methods'_highest_and_lowest_ionisation_energies": [8e-17, 9.3e-17]}, "kT = 3 eV": {"value": 9.2e-16, "with_the_methods'_highest_and_lowest_ionisation_energies": [8.9e-16, 9.8e-16]}, "kT = 5 eV": {"value": 7.6e-15, "with_the_methods'_highest_and_lowest_ionisation_energies": [7.5e-15, 7.9e-15]}, "kT = 10 eV": {"value": 4.8e-14, "with_the_methods'_highest_and_lowest_ionisation_energies": [4.8e-14, 5e-14]}}, "on_G₀W₀'s_levels": {"G₀W₀_levels_[binding_eV,kinetic_eV,electrons,make-up]": [[11.8, 31.3, 2, "41% Ge 4p, 20% F 2p"], [13.0, 14.9, 4, "56% H 1s, 40% Ge 4p"], [15.6, 90.4, 2, "100% F 2p"], [16.1, 85.5, 4, "96% F 2p"], [16.8, 81.7, 4, "98% F 2p"], [17.3, 66.7, 2, "78% F 2p"], [18.2, 78.1, 4, "90% F 2p"], [19.4, 49.3, 2, "52% F 2p"], [20.2, 29.5, 2, "32% Ge 4s, 26% F 2p"], [37.7, 105.7, 4, "88% F 2s"], [38.5, 97.0, 2, "82% F 2s"], [674.2, 1012.8, 6, "100% F 1s", "DFT's"]], "BEB_cross_section_Å²": {"12 eV": 0.0165, "15 eV": 0.681, "20 eV": 2.51, "30 eV": 5.88, "50 eV": 8.82, "70 eV": 9.71, "100 eV": 9.8, "200 eV": 8.26, "500 eV": 5.13, "1000 eV": 3.19}, "its_peak": {"eV": 87, "Å²": 9.86}, "BEB_rate_coefficient_for_Maxwellian_electrons_m³_per_s": {"kT = 2 eV": 9e-17, "kT = 3 eV": 1e-15, "kT = 5 eV": 8.9e-15, "kT = 10 eV": 5.6e-14}, "agreement": "Its first level, at 11.81 eV, is 2% above ωB97M-V's vertical ionisation energy. Its peak is 13% above that on Hartree–Fock's levels, and its rate at kT = 3 eV is 14% above theirs."}, "in_ωB97M-V": {"dipole_moment_D": 2.07, "mean_polarisability_Å³": 8.39}, "atoms_in_ωB97X-D3(BJ)_Å": "Si 0.000 0.000 0.000; Ge -1.585 0.625 1.621; H -0.855 1.048 2.897; H -2.416 1.791 1.084; H -2.493 -0.571 1.914; F 1.024 1.170 -0.312; F 0.855 -1.251 0.469; F -0.690 -0.393 -1.373", "run_times": ["ωB97X-D3(BJ) relaxations of a neutral species, with its vibrations, and its single points in four functionals and with spin–orbit coupling, and its ions at that structure, its Hartree–Fock orbitals and its dipole in small fields, in PySCF (8 atoms): 571 s on 4 vCPUs (AMD EPYC).", "ωB97X-D3(BJ) single points of a neutral and its cation, with the neutral's Hartree–Fock orbitals and G0W0 levels, in PySCF (8 atoms): 65 s on 4 vCPUs (Intel Xeon)."]}